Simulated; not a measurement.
{"formula": "NaYSiS4", "space_group": "P2_1", "property": "spin–orbit splittings at the band edges", "method": {"name": "r²SCAN with spin–orbit coupling", "program": "dft", "known_error": "In our tests on 11 semiconductors with no atom heavier than tellurium, r²SCAN's split-off energies were typically 5% under the measured ones (in Carrier and Wei, arXiv:cond-mat/0403409), while its gaps are usually too narrow, and its spin splittings have had only one test against measurement (Sakano et al., arXiv:1205.3005)."}, "notes": ["The bands, and so the gap, were made self-consistent with spin–orbit coupling, with no atom moved.", "Coordinates of k are in the reciprocal axes of the conventional cell.", "The remaining notes are on the crystal's structure and ground state.", "The gap in r²SCAN is typically 20 to 30% too narrow, by our tests."], "structure": {"cell": {"a": 6.387, "b": 6.608, "c": 7.822, "beta": 106.34}, "sites": [["Na", "2a", 0.2365, 0, 0.4375], ["Y", "2a", 0.2742, 0.9744, 0.9472], ["Si", "2a", 0.268, 0.4375, 0.1875], ["S", "2a", 0.0642, 0.4219, 0.3548], ["S", "2a", 0.0794, 0.3846, 0.9203], ["S", "2a", 0.466, 0.7023, 0.2225], ["S", "2a", 0.4882, 0.7085, 0.7579]], "relaxed_in": "r²SCAN", "starting_structure": "a guess, made by putting other elements into another crystal's structure, and relaxing or resizing it with learned potentials"}, "values": {"r²SCAN_gap_without_the_coupling_eV": 3.13, "r²SCAN_gap_with_the_coupling_eV": 3.12, "valence_top_at": "near k = (0.42, 0, −0.58)", "conduction_bottom_at": "zone-boundary point k = (0.5, 0, 0)", "valence_spin_splitting_meV": 2, "conduction_spin_splitting_meV": 0, "conduction_spin_splitting_coefficient_α_eV_Å": "under 0.05"}, "ground_state": {"method": "r²SCAN", "program": "dft", "energy_above_hull_meV_per_atom": 0, "magnetic_order": "none"}, "notes_on_the_results": {"notes": ["Without the coupling, neither edge is a threefold level that lies clear of the other bands, so no split-off energy is given.", "Spins at the valence edge: the band's two branches lie 2.0 meV apart. The edge lies 0.125 Å⁻¹ from the zone-boundary point k = (0.5, 0, −0.5), where time reversal makes them meet, and 3.9 meV higher than the band there. That is more than the splitting, so the edge has been moved by something else, and no linear coefficient describes it.", "Spins at the conduction edge: the band's two branches lie within 1 meV of each other. Near the zone-boundary point k = (0.5, 0, 0) they have no splitting that is linear in k, or one with a coefficient under 0.05 eV Å. The fit gives about 0.007, which is too small to be resolved here."]}, "run_times": {"this_property": ["r²SCAN+SOC single point with band energies (14 atoms, 30 k-points, with a search for the band edges over many further k-points): 36 s on 16 vCPUs (AMD EPYC)."]}}